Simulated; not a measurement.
{"molecule": "GaCl2(PH3)", "what": "The cross section and rate for the ionisation of dichloro(phosphine)gallium by electrons, with its polarisability, in the gas", "formula": "H3Cl2GaP", "ligands": {"PH3": "phosphine"}, "about": "Each species is calculated as one molecule in vacuum, in its lowest form found. Molecules are chosen to fill series, and some have never been made.", "series": ["The ions of MCl2(PH3), in the gas", "The ions of Ga(PH3)X2, in the gas", "The ions of GaCl2L (L neutral), in the gas", "The ions of GaClₙ(PH3), in the gas"], "method": {"structure": "The lowest form found of the neutral, a doublet, from starts that the learned potential OrbMol-v2 proposed. It was relaxed in ωB97X-D3(BJ), in PySCF.", "cross_section": "The binary-encounter-Bethe (BEB) model of Kim and Rudd (Phys. Rev. A 50, 3954), a formula with no fitted constant, on the binding and kinetic energies of Hartree–Fock orbitals from PySCF 2.15.1. Those are in def2-TZVP. The level with the largest share (97%) of the orbital that ωB97X-D3(BJ)'s ion lacks is moved to ωB97M-V's vertical ionisation energy, as is any that lies above that, and the others keep Hartree–Fock's energies, which are often too deep. The rates depend strongly on those levels, so they're rougher than the peak. It's the total over all the ions that a collision gives, but leaves out excitation followed by autoionisation. Orbitals of like energies are listed together. Atoms beyond Ne have that basis uncontracted, and SBKJC core potentials, after Huo and Kim (Chem. Phys. Lett. 319, 576). Ionisation from those cores is left out.", "on_G₀W₀'s_levels": "The same sum, on ωB97X-D3(BJ)'s orbitals in that basis, with their binding energies from PySCF's G₀W₀ (density-fitted, by analytic continuation), and with no level moved. Each estimates a band of the photoelectron spectrum, without spin–orbit coupling, though beyond about 20 eV a real band often breaks up into satellites. Levels that DFT puts deeper than 40 eV only keep DFT's energies, and are marked so. A level's make-up is Löwdin's, in the free atoms' orbitals. Each spin has levels of its own, which only roughly stand for the ion's multiplets.", "dipole_and_polarisability": "ωB97M-V without its VV10 term, in PySCF, with all electrons in x2c-TZVPPall and diffuse functions. The polarisability is the electronic part alone, from the dipole in small static fields."}, "checks_against_measurements": ["On 13 measured peak cross sections of main-group molecules (etchants, CO2 and halides of Si, Ga, Ge and Sn), BEB on Hartree–Fock's levels is off by a mean of 1.54 Å² (20.6%), and it misses the limits that were set beforehand (20% in values, 50% in their differences, and 85% of those with the right sign). Its mean signed error is -9.8%, and its largest is 3.71 Å². Its differences between related molecules are 38% off, and 10 of the 11 that are clearly not zero have the right sign. On those 13, BEB on G₀W₀'s levels is off by 22.7%, and misses the limits too. On 7 more (alcohols, oxides of nitrogen and C2H2), which are too few to judge, the two are off by 12.5% and 20.6%, or 16.1% and 19.5% with a rough value for SiMe4.", "The rates, and the cross sections away from the peak, aren't checked.", "On 240 measured photoelectron bands up to 20 eV, of 50 small closed-shell molecules with no metal (matched in order), G₀W₀ is off by a mean of 0.24 eV (1.6%) and at most 1.0 eV, which passes the limit of 3% that was set beforehand. On 58 measured first bands of closed shells, many with heavy atoms, G₀W₀ is off by a mean of 0.15 eV (1.3%) and at most 0.5 eV, which passes the limit of 3% that was set beforehand. Radicals' aren't checked.", "On 16 measured polarisabilities (of hydrides, halides, three metallocenes and OsO4), ωB97M-V is off by a mean of 0.31 Å³ (3.6%), which passes the limit of 6% that was set beforehand, as do its trends. It had no case like this one, so this counts as unchecked."], "vertical_ionisation_energy_eV": {"ωB97M-V": 8.0, "PBE0-D3(BJ)": 7.97, "r²SCAN-D4": 8.03, "B2GP-PLYP-D3(BJ)": 7.93, "CCSD(T)": 7.97}, "Hartree–Fock_orbitals_[binding_eV,kinetic_eV,electrons]": [[8.5, 22.5, 1, "moved to the ionisation energy"], [11.4, 24.6, 2], [11.6, 24.8, 2], [11.9, 23.8, 2], [12.1, 22.8, 1], [12.5, 21.9, 1], [12.8, 26.1, 1], [13.1, 21.0, 1], [13.3, 20.7, 1], [13.3, 25.8, 1], [15.7, 18.9, 1], [16.3, 16.9, 4], [16.6, 18.6, 1], [25.2, 11.3, 2], [28.2, 29.1, 2], [28.6, 23.0, 2], [32.8, 347.4, 10], [124.0, 166.7, 6], [179.9, 88.6, 2]], "BEB_cross_section_Å²": {"10 eV": 0.283, "12 eV": 0.647, "15 eV": 2.47, "20 eV": 5.83, "30 eV": 10.1, "50 eV": 13.4, "70 eV": 13.8, "100 eV": 13.2, "200 eV": 10.2, "500 eV": 6.01, "1000 eV": 3.68}, "its_peak": {"eV": 67, "Å²": 13.9}, "BEB_rate_coefficient_for_Maxwellian_electrons_m³_per_s": {"kT = 2 eV": {"value": 4.8e-16, "with_the_methods'_highest_and_lowest_ionisation_energies": [4.7e-16, 4.9e-16]}, "kT = 3 eV": {"value": 3.5e-15, "with_the_methods'_highest_and_lowest_ionisation_energies": [3.4e-15, 3.5e-15]}, "kT = 5 eV": {"value": 2.1e-14, "with_the_methods'_highest_and_lowest_ionisation_energies": [2.1e-14, 2.1e-14]}, "kT = 10 eV": {"value": 1e-13, "with_the_methods'_highest_and_lowest_ionisation_energies": [1e-13, 1e-13]}}, "on_G₀W₀'s_levels": {"G₀W₀_levels_[binding_eV,kinetic_eV,electrons,make-up]": [[8.1, 24.5, 1, "33% Ga 4s, 28% Ga 4p"], [10.9, 25.7, 4, "87% Cl 3p"], [11.2, 24.6, 2, "98% Cl 3p"], [11.4, 23.3, 1, "91% Cl 3p"], [11.7, 22.6, 1, "87% Cl 3p"], [12.0, 27.4, 1, "86% Cl 3p"], [12.3, 21.9, 1, "52% Cl 3p, 25% P 3p"], [12.4, 27.3, 1, "87% Cl 3p"], [12.6, 21.8, 1, "47% Cl 3p, 29% P 3p"], [15.0, 18.7, 1, "31% P 3p, 24% Cl 3p"], [15.3, 19.4, 1, "34% Cl 3p, 32% Ga 4s"], [15.4, 17.8, 1, "37% P 3p, 32% H 1s"], [15.5, 17.0, 3, "49% H 1s, 46% P 3p"], [22.6, 15.6, 2, "55% P 3s, 34% H 1s"], [24.0, 92.3, 3, "67% Cl 3s, 21% Ga 3d"], [24.4, 96.8, 1, "62% Cl 3s, 23% Ga 3d"], [26.6, 273.6, 4, "78% Ga 3d"], [26.6, 352.3, 6, "99% Ga 3d"], [105.8, 165.6, 6, "100% Ga 3p", "DFT's"], [156.7, 87.9, 2, "100% Ga 3s", "DFT's"]], "BEB_cross_section_Å²": {"10 eV": 0.257, "12 eV": 0.92, "15 eV": 3.12, "20 eV": 6.88, "30 eV": 11.5, "50 eV": 14.8, "70 eV": 15.2, "100 eV": 14.4, "200 eV": 11.2, "500 eV": 6.6, "1000 eV": 4.06}, "its_peak": {"eV": 65, "Å²": 15.2}, "BEB_rate_coefficient_for_Maxwellian_electrons_m³_per_s": {"kT = 2 eV": 5.7e-16, "kT = 3 eV": 4.2e-15, "kT = 5 eV": 2.5e-14, "kT = 10 eV": 1.2e-13}, "agreement": "Its first level, at 8.06 eV, is 1% above ωB97M-V's vertical ionisation energy. Its peak is 10% above that on Hartree–Fock's levels, and its rate at kT = 3 eV is 21% above theirs."}, "in_ωB97M-V": {"dipole_moment_D": 5.18, "mean_polarisability_Å³": 13.9}, "atoms_in_ωB97X-D3(BJ)_Å": "Ga 0.000 0.000 0.000; Cl -0.288 -1.795 1.228; Cl 0.301 1.836 1.163; P 2.471 -0.395 -0.295; H 3.168 -0.496 0.919; H 2.919 -1.558 -0.944; H 3.246 0.574 -0.954", "run_times": ["ωB97X-D3(BJ) relaxations of a neutral species, with its vibrations, and its single points in four functionals and with spin–orbit coupling, and its ions at that structure, its Hartree–Fock orbitals and its dipole in small fields, in PySCF (7 atoms): 570 s on 4 vCPUs (Intel Xeon).", "ωB97X-D3(BJ) single points of a neutral and its cation, with the neutral's Hartree–Fock orbitals and G0W0 levels, in PySCF (7 atoms): 108 s on 4 vCPUs (AMD EPYC)."]}